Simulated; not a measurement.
{"material": "amorphous SiO₂/largely crystalline HfO₂ with an oxide layer of 50% B and 50% Mo", "family": "dipole layers between amorphous silica and largely crystalline hafnia", "design": {"dopant": "Mo", "codopant": "B", "share": 50}, "added_cations_1e14_per_cm2": {"B": 3.63, "Mo": 3.63}, "method": "Learned potentials made this structure. NEP89 quenched the two films, and PET-MAD relaxed them, and then, with every mass set to 25 u, melted the middle of the stack at 5000 K, held it at 3200 K for 4.5 ps, cooled it to 1400 K in 9 ps and then to 100 K, and relaxed it. r²SCAN at 500 eV (PAW, Γ point, dipole correction) then relaxed it for up to 12 steps, towards 0.12 eV/Å. Atoms tagged 0 stayed where the potentials put them, and those tagged 2 moved as one body. The undoped stacks' and crystalline oxides' values were calculated beforehand in the DFT code, with the same PAW files. A threshold shift is the vacuum step of a blank, which is the same stack with a layer of HfO₂, less this stack's.", "check_against_measurements": "This method missed its check: for six elements, differences between mean shifts were 0.32 V off, where 0.25 was allowed and predicting no change gives 0.44. That supports a large change's direction, and not its size. The other quantities are unchecked. No measured shift was compared for B. No measured shift was compared for Mo.", "limits": "There is no silicon channel, gate metal or fixed charge, and the layer was put at the interface by hand. The potentials have no explicit long-range electrostatics. PET-MAD's energies favour large dipoles more than r²SCAN's do, so it probably exaggerates differences between layers. The slab's free faces can set its gap. The melt's height is fixed by an assumed volume for each oxide, which the added thickness mostly repeats.", "note": "This is one small glass. Its step scatters from glass to glass by 0.6 to 1.2 V, depending on the layer, so only the mean of many is a prediction. A state's shares are as the DFT code divides it among the atoms, and another division would give other shares.", "zero_of_the_shifts": "The blank only adds HfO₂ to HfO₂, which should shift nothing, yet its vacuum step lies 0.26 ± 0.05 V from that of the stack with no layer, for an unknown cause. So the zero of these shifts is unsure by about that much, and those from the blank were mostly more negative than the measured ones. This layer's mean shift is negative from the blank and positive from the stack with no layer, so the calculation doesn't show which way it moves a threshold.", "threshold_shift_of_all_cells_V": {"mean": -0.224, "standard_error": 0.072, "cells": 122, "mean_from_the_stack_with_no_layer": 0.048}, "r2SCAN": {"vacuum_step_hafnia_less_silica_eV": -1.563, "slab_gap_eV": 2.259, "highest_filled_state_shares": {"Si": 0.0, "O": 0.94, "Hf": 0.04, "Mo": 0.0, "B": 0.02}, "lowest_empty_state_shares": {"Si": 0.0, "O": 0.38, "Hf": 0.04, "Mo": 0.58, "B": 0.0}, "threshold_shift_V": 0.037, "largest_force_left_eV_per_angstrom": 0.115, "dopants": {"B": {"effective_coordination_number": 2.98, "oxygen_bond_angstrom": 1.371, "share_of_its_oxygens_on_Si": 0.45, "share_of_its_oxygens_on_Hf": 0.45}, "Mo": {"effective_coordination_number": 4.09, "oxygen_bond_angstrom": 1.796, "share_of_its_oxygens_on_Si": 0.22, "share_of_its_oxygens_on_Hf": 0.67}}, "Si_O_Si_bridges": 43, "oxygens_on_one_Si": 10, "O_O_bonds": 0}, "structure_from_the_learned_potentials": {"cell_angstrom": [10.5, 10.5, 30.0], "elements": "Si Si O O Si O Si O Si Si O O O O O O Si O O Si O O Si O O O O O Si O O O O Si O O Si Si O O Si O Si Si O O Si Si O O O O O O Si O O O O O O O Si O O Si O Si Si O O Si O O O Hf Hf O Hf Hf O Hf Hf O O O O O O Hf O O O O O O O O O Hf Hf O O O Hf Hf O O O Hf O O O O Hf O Hf O O Hf Hf O Hf Hf Hf Hf O O O O O Hf O Hf O O O O O Hf O O O Hf O O Mo Mo O O B O O O B O B Mo O Mo O O O O O B O O O O", "tags": "10101111000111100010000110110000000110011110001110101001110001100001000111221222111212212211122122212112111212222121112212112121112222112121112211111111111111111111111111", "positions_angstrom": [[4.948, 4.225, 11.92], [3.743, 7.962, 6.227], [9.353, 10.464, 12.642], [6.683, 7.696, 8.122], [10.025, 9.08, 12.164], [1.256, 7.782, 9.578], [9.988, 0.887, 13.827], [2.711, 5.62, 9.268], [7.82, 4.75, 7.28], [2.595, 2.684, 7.557], [5.491, 1.182, 6.393], [2.738, 0.783, 12.634], [8.347, 5.904, 11.813], [5.277, 0.574, 13.273], [6.063, 9.61, 10.268], [7.615, 5.301, 8.799], [2.109, 6.927, 8.537], [10.08, 1.79, 8.393], [4.37, 8.215, 11.821], [6.416, 6.373, 9.007], [4.412, 10.348, 8.356], [3.906, 3.559, 7.876], [4.159, 0.345, 6.819], [10.279, 2.334, 13.115], [8.205, 4.316, 20.412], [9.396, 4.462, 7.117], [0.864, 0.18, 14.34], [4.525, 1.119, 10.755], [6.806, 7.455, 6.51], [1.114, 6.364, 7.405], [6.284, 1.548, 8.89], [2.072, 2.208, 8.993], [2.573, 7.153, 5.375], [4.028, 4.717, 8.997], [5.128, 5.672, 8.344], [6.543, 3.949, 11.758], [0.02, 8.801, 9.359], [6.64, 1.864, 7.324], [7.368, 5.939, 6.255], [4.297, 2.94, 12.687], [1.989, 10.031, 13.342], [9.488, 7.879, 13.103], [8.05, 4.343, 12.104], [9.496, 8.738, 6.582], [3.752, 9.564, 5.927], [1.523, 3.654, 6.883], [4.189, 1.368, 12.303], [0.736, 1.374, 9.42], [4.412, 4.112, 10.412], [0.493, 5.216, 5.187], [6.117, 6.879, 10.479], [6.892, 3.44, 7.047], [4.61, 5.622, 12.65], [9.544, 8.254, 8.143], [1.056, 6.641, 5.813], [9.557, 8.771, 10.649], [0.771, 10.253, 9.274], [0.361, 1.84, 10.904], [3.296, 7.754, 7.792], [2.926, 1.389, 6.666], [8.011, 1.134, 6.927], [1.133, 9.201, 12.226], [8.081, 7.153, 12.825], [10.473, 7.84, 5.63], [5.292, 7.533, 5.895], [9.605, 1.288, 6.899], [10.063, 10.273, 6.517], [5.344, 0.394, 9.572], [0.107, 3.94, 6.179], [7.954, 8.522, 6.04], [10.096, 2.412, 5.791], [5.868, 8.309, 11.212], [2.287, 5.918, 17.563], [8.756, 9.688, 20.14], [1.912, 4.052, 22.996], [8.632, 0.55, 24.378], [0.723, 4.596, 17.004], [4.63, 7.556, 22.802], [3.385, 0.553, 24.387], [6.046, 2.302, 23.277], [6.316, 2.125, 15.508], [10.299, 0.609, 20.721], [4.369, 3.755, 20.808], [9.882, 4.055, 22.792], [6.388, 0.841, 19.007], [9.881, 0.554, 22.796], [4.681, 2.306, 24.754], [5.61, 9.335, 21.091], [4.631, 0.556, 22.8], [0.798, 5.803, 23.278], [8.736, 1.823, 20.072], [5.432, 7.399, 18.66], [8.132, 4.165, 13.768], [9.88, 7.554, 22.792], [1.911, 7.555, 22.997], [0.442, 4.312, 18.884], [9.929, 2.305, 24.752], [7.489, 9.304, 24.801], [7.488, 5.798, 24.806], [4.804, 0.566, 20.289], [6.046, 9.303, 23.279], [7.713, 4.852, 15.897], [3.594, 8.843, 17.193], [2.238, 2.303, 24.813], [9.667, 7.946, 20.61], [8.36, 0.373, 18.495], [7.146, 4.848, 18.236], [2.239, 9.303, 24.812], [0.599, 9.324, 21.21], [3.383, 7.553, 24.389], [7.16, 0.552, 22.986], [4.631, 4.06, 22.802], [1.911, 0.553, 22.999], [3.033, 7.515, 20.316], [0.798, 2.302, 23.281], [3.49, 2.056, 20.724], [5.188, 7.87, 16.756], [5.559, 5.668, 21.146], [9.93, 9.299, 24.752], [8.634, 7.549, 24.378], [10.051, 3.97, 20.664], [7.487, 2.3, 24.801], [7.147, 3.024, 19.355], [4.952, 7.48, 20.546], [0.797, 9.302, 23.28], [1.709, 6.408, 19.503], [7.161, 4.053, 22.987], [1.546, 9.8, 17.483], [4.676, 7.184, 14.861], [0.655, 2.353, 21.199], [7.157, 7.551, 22.994], [3.383, 4.052, 24.388], [9.93, 5.8, 24.749], [8.634, 4.05, 24.377], [0.457, 5.825, 21.09], [6.004, 2.483, 21.037], [4.68, 5.804, 24.764], [9.585, 9.82, 17.26], [2.238, 5.803, 24.808], [8.351, 2.833, 15.742], [0.348, 7.722, 19.118], [8.314, 7.001, 19.354], [4.682, 9.305, 24.758], [6.044, 5.8, 23.285], [9.762, 6.003, 17.093], [7.006, 8.268, 12.37], [3.792, 4.555, 17.769], [5.348, 0.69, 15.136], [3.154, 4.84, 19.6], [7.277, 7.466, 16.765], [0.297, 10.218, 17.769], [2.224, 6.51, 13.482], [5.044, 3.517, 18.725], [3.452, 10.34, 19.011], [10.09, 2.532, 11.78], [8.863, 1.112, 14.93], [7.771, 5.234, 14.625], [8.081, 6.245, 17.74], [4.786, 5.533, 16.762], [3.732, 7.246, 13.37], [8.137, 2.264, 17.628], [2.718, 3.522, 16.846], [10.24, 3.386, 15.896], [3.795, 1.025, 15.675], [0.106, 0.713, 18.738], [2.854, 9.708, 17.939], [3.065, 9.007, 13.96], [7.536, 6.487, 14.198], [9.128, 3.413, 11.352], [5.934, 9.71, 15.975]]}, "structure_after_r2SCAN": {"cell_angstrom": [10.5, 10.5, 30.0], "elements": "Si Si O O Si O Si O Si Si O O O O O O Si O O Si O O Si O O O O O Si O O O O Si O O Si Si O O Si O Si Si O O Si Si O O O O O O Si O O O O O O O Si O O Si O Si Si O O Si O O O Hf Hf O Hf Hf O Hf Hf O O O O O O Hf O O O O O O O O O Hf Hf O O O Hf Hf O O O Hf O O O O Hf O Hf O O Hf Hf O Hf Hf Hf Hf O O O O O Hf O Hf O O O O O Hf O O O Hf O O Mo Mo O O B O O O B O B Mo O Mo O O O O O B O O O O", "tags": "10101111000111100010000110110000000110011110001110101001110001100001000111221222111212212211122122212112111212222121112212112121112222112121112211111111111111111111111111", "positions_angstrom": [[5.006, 4.24, 11.97], [3.743, 7.962, 6.227], [9.44, 10.408, 12.87], [6.683, 7.696, 8.122], [10.122, 9.082, 12.244], [1.252, 7.775, 9.581], [10.147, 0.877, 13.984], [2.705, 5.61, 9.263], [7.82, 4.75, 7.28], [2.595, 2.684, 7.557], [5.491, 1.182, 6.393], [2.847, 0.755, 12.729], [8.386, 5.821, 11.923], [5.387, 0.666, 13.402], [6.075, 9.575, 10.298], [7.615, 5.301, 8.799], [2.109, 6.927, 8.537], [10.08, 1.79, 8.393], [4.502, 8.193, 12.001], [6.416, 6.373, 9.007], [4.412, 10.348, 8.356], [3.906, 3.559, 7.876], [4.159, 0.345, 6.819], [10.462, 2.263, 13.176], [8.315, 4.351, 20.807], [9.396, 4.462, 7.117], [1.019, 0.153, 14.48], [4.601, 1.092, 10.822], [6.806, 7.455, 6.51], [1.114, 6.364, 7.405], [6.284, 1.548, 8.89], [2.072, 2.208, 8.993], [2.573, 7.153, 5.375], [4.028, 4.717, 8.997], [5.128, 5.672, 8.344], [6.595, 3.881, 11.897], [0.03, 8.813, 9.365], [6.64, 1.864, 7.324], [7.368, 5.939, 6.255], [4.302, 2.959, 12.693], [2.112, 10.005, 13.449], [9.621, 7.804, 13.098], [8.1, 4.269, 12.27], [9.496, 8.738, 6.582], [3.752, 9.564, 5.927], [1.523, 3.654, 6.883], [4.28, 1.37, 12.379], [0.741, 1.362, 9.416], [4.491, 4.2, 10.441], [0.493, 5.216, 5.187], [6.141, 6.869, 10.49], [6.892, 3.44, 7.047], [4.746, 5.619, 12.78], [9.544, 8.254, 8.143], [1.056, 6.641, 5.813], [9.637, 8.871, 10.707], [0.803, 10.248, 9.22], [0.368, 1.772, 10.918], [3.296, 7.754, 7.792], [2.926, 1.389, 6.666], [8.011, 1.134, 6.927], [1.23, 9.211, 12.322], [8.191, 7.102, 12.904], [10.473, 7.84, 5.63], [5.292, 7.533, 5.895], [9.605, 1.288, 6.899], [10.063, 10.273, 6.517], [5.362, 0.373, 9.591], [0.107, 3.94, 6.179], [7.954, 8.522, 6.04], [10.096, 2.412, 5.791], [5.944, 8.278, 11.274], [2.419, 6.009, 17.97], [8.847, 9.719, 20.552], [1.994, 4.172, 23.434], [8.713, 0.671, 24.815], [0.906, 4.592, 17.422], [4.712, 7.676, 23.24], [3.467, 0.673, 24.825], [6.128, 2.422, 23.715], [6.503, 2.083, 15.727], [10.376, 0.694, 21.153], [4.53, 3.881, 21.229], [9.964, 4.175, 23.229], [6.495, 0.916, 19.419], [9.963, 0.674, 23.233], [4.763, 2.426, 25.191], [5.696, 9.453, 21.526], [4.712, 0.676, 23.237], [0.88, 5.923, 23.715], [8.822, 1.848, 20.435], [5.548, 7.573, 19.027], [8.229, 4.142, 13.936], [9.961, 7.674, 23.23], [1.993, 7.675, 23.435], [0.577, 4.404, 19.314], [10.011, 2.425, 25.189], [7.571, 9.424, 25.239], [7.57, 5.919, 25.244], [4.912, 0.679, 20.7], [6.127, 9.423, 23.717], [7.945, 4.886, 16.082], [3.77, 8.962, 17.507], [2.32, 2.423, 25.25], [9.79, 8.005, 21.015], [8.475, 0.399, 18.897], [7.444, 4.804, 18.492], [2.321, 9.424, 25.25], [0.67, 9.415, 21.65], [3.465, 7.673, 24.827], [7.242, 0.673, 23.424], [4.713, 4.18, 23.24], [1.992, 0.673, 23.437], [3.144, 7.609, 20.729], [0.88, 2.422, 23.719], [3.62, 2.197, 21.105], [5.309, 7.898, 17.064], [5.676, 5.813, 21.574], [10.012, 9.419, 25.19], [8.716, 7.669, 24.816], [10.165, 4.101, 21.097], [7.569, 2.42, 25.238], [7.286, 3.064, 19.714], [5.065, 7.609, 20.929], [0.879, 9.422, 23.718], [1.829, 6.504, 19.901], [7.243, 4.173, 23.425], [1.708, 9.891, 17.874], [4.762, 7.194, 15.129], [0.709, 2.454, 21.634], [7.239, 7.671, 23.431], [3.465, 4.173, 24.826], [10.011, 5.92, 25.186], [8.716, 4.17, 24.814], [0.553, 5.957, 21.506], [6.132, 2.583, 21.442], [4.762, 5.924, 25.201], [9.736, 9.885, 17.655], [2.319, 5.924, 25.246], [8.504, 2.836, 16.073], [0.494, 7.847, 19.541], [8.524, 7.002, 19.641], [4.764, 9.425, 25.196], [6.125, 5.92, 23.722], [9.98, 6.066, 17.415], [7.124, 8.21, 12.4], [3.936, 4.685, 18.195], [5.488, 0.698, 15.276], [3.318, 4.971, 20.017], [7.397, 7.467, 17.08], [0.45, 10.27, 18.18], [2.388, 6.507, 13.695], [5.216, 3.683, 19.142], [3.618, 10.396, 19.394], [10.168, 2.461, 11.86], [9.101, 1.213, 15.14], [7.945, 5.232, 14.79], [8.292, 6.271, 18.019], [4.927, 5.652, 17.161], [3.901, 7.221, 13.577], [8.242, 2.234, 17.952], [2.873, 3.588, 17.321], [10.378, 3.405, 16.347], [3.953, 1.057, 15.843], [0.237, 0.725, 19.183], [3.028, 9.797, 18.295], [3.19, 8.998, 14.081], [7.718, 6.486, 14.334], [9.158, 3.321, 11.512], [6.028, 9.692, 16.1]]}, "run_times": ["melt and quench of 2 cells with the learned potential PET-MAD, 64 runs (170 atoms): 2,168 to 5,358 s each on 4 vCPUs (AMD EPYC, Intel Xeon).", "r²SCAN relaxation, 128 runs (170 atoms): 112 to 1,341 s each on 16 vCPUs (AMD EPYC, Intel Xeon).", "HSE06 single point, 4 runs (170 atoms): 652 to 922 s each on 16 vCPUs (AMD EPYC, Intel Xeon)."]}